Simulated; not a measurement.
{"formula": "ZrNi4Sn", "space_group": "F-43m", "property": "vacancy", "of": {"defect": "Zr vacancy", "charge": 0}, "method": {"name": "r²SCAN supercell, relaxed in a fixed cell", "program": "dft", "known_error": "In 25 pure metals the vacancy's energy was 0.3 eV from the measured one on average and up to 1.1 eV off; no alloy or metallic compound was checked, and of magnetic compounds only two oxides, whose O vacancies were 0.3 and 0.9 eV too high."}, "notes": ["It is in a ferromagnetic supercell of 48 atoms that repeats every 9.7 Å.", "In the compound the chemical potential of Zr is at most its element's, and wherever it is lower, the vacancy costs less by as much.", "The values leave out spin–orbit coupling."], "caution": "The crystal's structure or ground state is in some doubt; see the notes after the results.", "values": {"formation_energy_with_its_atom_put_in_its_element_eV": 1.85, "the_same_with_no_atom_moved_eV": 3.62, "element_as": "ω-Zr (space group P6/mmm, lower in r²SCAN than its usual form)", "change_of_net_moment_muB": -4.4}, "structure": {"cell": {"a": 6.87}, "sites": [["Zr", "4a", 0, 0, 0], ["Ni", "16e", 0.6252, 0.6252, 0.6252], ["Sn", "4c", 0.25, 0.25, 0.25]], "relaxed_in": "r²SCAN", "starting_structure": "a calculated one from the Materials Project"}, "ground_state": {"method": "r²SCAN", "program": "dft", "energy_above_hull_meV_per_atom": 29, "magnetic_order": "ferromagnetic"}, "notes_on_the_results": {"notes": ["Relaxing moves the nearest atoms: 12 Ni by 0.09 Å outwards; 4 Sn by 0.59 Å inwards.", "A learned potential (PET-OMat) gave DFT its first guess, and found no other low minimum by pushing the atoms around this vacancy. From the undistorted crystal, DFT reached the same energy.", "The remaining notes are on the crystal's structure and ground state.", "DFT often gives a metal weak moments that the real one lacks, so this one's may not be real."]}, "run_times": {"this_property": ["The learned potential PET-OMat, relaxations of a supercell with a vacancy (47 atoms, 1 defect position): 34 s on 16 vCPUs (AMD EPYC).", "r²SCAN relaxation in a fixed cell (47 atoms, 3×3×3 k-mesh, spin-polarised, 4 steps): 6 s on one H100 GPU.", "r²SCAN relaxation in a fixed cell, 2 runs (47 atoms, 3×3×3 k-mesh, spin-polarised): 79 s (4 steps) and 3.0 min (7 steps) on 4 vCPUs.", "r²SCAN relaxation in a fixed cell, 2 runs (3×3×3 k-mesh, spin-polarised): 52 s (47 atoms, 7 steps) and 79 s (48 atoms, 4 steps) on 16 vCPUs.", "r²SCAN single point, 4 runs (spin-polarised): from 11 s (6 atoms, 6×6×6 k-mesh) to 6.9 min (47 atoms, 6×6×6 k-mesh) on 4 vCPUs, summing to 8.7 min.", "Together these used 96 vCPU-minutes and 6 s of an H100.", "Its runs, timed or not, include those on the perfect crystal, but not any shared ones behind its element's energy."]}}